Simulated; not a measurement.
{"formula": "Mg2NiSn2", "space_group": "I4_1/amd", "property": "orbital make-up of the electronic states", "method": {"name": "r²SCAN, with Löwdin's projections of the states", "program": "our DFT code", "known_error": "In our tests on 61 crystals, our DFT code and VASP agreed within 0.05 eV on a centre and 1 point on a share nine times in ten, but another choice of orbitals often changes a share by 10 to 60% of itself, and typically moves a centre by 0.1 eV, or by 0.3 for an early metal's d and 0.7 for a metal's p."}, "notes": ["Our DFT code projects the states on free atoms' orbitals, made orthogonal by Löwdin's method, and our own script averages over energy, so counts and shares are approximate.", "A shell's centre is the mean energy of the middle 80% of its filled states, over all its element's atoms, and its marks are the means around their 10% and 90% points. Its count includes its share of the bonds, so a formally empty shell has one too.", "Energies are from the Fermi level, and states are counted down to −12 eV, or −17 for Sn 5s and Sn 5p. A shell may have gaps between its marks, so its centre is a mean and needn't be a level. Weight in a distant band can pull a mark far out, and the centre too.", "Densities of states are of both spins, and are converged to about 5%, except beside narrow peaks and in dips. Those at the Fermi level are averaged over about 0.1 eV, so beside a steep edge they take in its tail.", "The rest of the states lies in shells that aren't named, such as most elements' outer s, or in no orbital, as between the atoms. Most metals' empty p shells aren't projected on, so their neighbours' counts and shares take in part of that weight.", "These states are calculated without spin–orbit coupling, which would split Sn 5p.", "The remaining notes are on the crystal's structure and ground state.", "r²SCAN puts grey tin, the reference for Sn, about 0.1 eV per atom too far below white tin, the metal (against the real difference in Mehl et al., arXiv:2010.07168). So a metal's formation energy can be about 0.1 eV too high for each Sn atom, as our fit to measured intermetallics also finds, with a wide scatter. That changes its energy above the hull only where elemental Sn is a competing phase."], "structure": {"origin_choice": 2, "cell": {"a": 4.309, "c": 22.579}, "sites": [["Mg", "8e", 0, 0.25, 0.1995], ["Ni", "4a", 0, 0.75, 0.125], ["Sn", "8e", 0, 0.25, 0.0662]], "relaxed_in": "r²SCAN", "starting_structure": "a calculated one from the Alexandria database"}, "values": {"filled_shells": {"Ni 3d": {"electrons_per_atom": 9.0, "centre_eV": -1.96, "lower_mark_eV": -3.0, "upper_mark_eV": -1.0}, "Sn 5s": {"electrons_per_atom": 1.7, "centre_eV": -7.32, "lower_mark_eV": -9.2, "upper_mark_eV": -2.8}, "Sn 5p": {"electrons_per_atom": 3.3, "centre_eV": -2.7, "lower_mark_eV": -5.4, "upper_mark_eV": -0.5}}, "states_at_the_fermi_level_per_eV_per_atom": 0.4, "mean_states_per_eV_per_atom_in_ranges_from_the_fermi_level": {"−1.5 to 0 eV": 0.63, "−0.3 to 0 eV": 0.48, "0 to 0.3 eV": 0.38, "0 to 1.5 eV": 0.37}, "shares_at_the_fermi_level_percent": {"Sn 5p": 56, "Ni 3d": 21, "Sn 5s": 6, "the rest": 17}, "states_at_the_fermi_level_per_eV_per_atom_of_its_element": {"Ni 3d": 0.42, "Sn 5s": 0.061, "Sn 5p": 0.57}}, "ground_state": {"method": "r²SCAN", "program": "our DFT code", "energy_above_hull_meV_per_atom": 81, "magnetic_order": "none"}, "notes_on_the_results": {"notes": ["Within 1.5 eV of the Fermi level the density of states, per eV and atom and averaged over about 0.1 eV, is highest (1.10) at the lower end of that range. Within 1.5 eV of the Fermi level it is lowest (0.33) at +1.20 eV."]}, "run_times": {"this_property": ["Our DFT code, r²SCAN single point with density of states (10 atoms, 9×9×9 k-mesh, 16×16×16 k-mesh for the density of states): 49 s on 16 vCPUs (Intel Xeon)."]}}